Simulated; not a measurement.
{"formula": "RhAsS4", "space_group": "C2/m", "property": "effective masses", "method": {"name": "r²SCAN+rVV10 without spin–orbit coupling or phonons, as the bare bands' conductivity masses, averaged over each edge's carriers at 300 K", "program": "The DFT code and BoltzTraP2 26.3.1", "known_error": "We have no test on the edges of a gap that may lie between d levels, whose masses depend strongly on the functional."}, "notes": ["The layers lie in the bc plane.", "A carrier's mass is the harmonic mean over directions.", "The distance to the next band is the least at one k-point, among the states within 0.1 eV of the edge.", "Coordinates of k are in the reciprocal axes of the conventional cell."], "caution": "The crystal's structure or ground state is in some doubt; see the notes after the results.", "structure": {"cell": {"a": 11.472, "b": 3.446, "c": 5.951, "beta": 101.15}, "sites": [["Rh", "2a", 0, 0, 0], ["As", "2d", 0, 0.5, 0.5], ["S", "4i", 0.1193, 0, 0.3686], ["S", "4i", 0.3878, 0, 0.1262]], "relaxed_in": "r²SCAN+rVV10", "starting_structure": "a calculated one from the Alexandria database"}, "values": {"electron_mass_mₑ": 0.54, "electron_masses_by_direction_mₑ": {"along b": 0.29, "at 11° from the normal to the ab plane": 0.58, "at 11° from a": 2.5}, "electron_mass_within_layers_mₑ": 0.4, "electron_density_of_states_mass_mₑ": 0.78, "effective_density_of_conduction_states_at_300_K_per_cm3": 1.7e+19, "conduction_bottom_at": "zone-boundary point k = (1, 0, −0.5)", "distance_to_the_next_conduction_band_eV": 1.21, "hole_mass_mₑ": 1.4, "hole_masses_by_direction_mₑ": {"along b": 0.88, "along [10−1]": 1.5, "at 25° from the normal to the ab plane": 3.6}, "hole_mass_within_layers_mₑ": 1.3, "hole_density_of_states_mass_mₑ": 4.4, "effective_density_of_valence_states_at_300_K_per_cm3": 2.3e+20, "valence_top_at": "near k = (0, 0.14, 0)", "distance_to_the_next_valence_band_eV": 0.17}, "ground_state": {"method": "r²SCAN+rVV10", "program": "dft", "energy_above_hull_meV_per_atom": 28, "magnetic_order": "none"}, "notes_on_the_results": {"notes": ["The remaining notes are on the crystal's structure and ground state.", "At its size, the gap in r²SCAN+rVV10 is typically 20 to 40% too narrow, by our tests, and can be under half the real one."]}, "run_times": {"this_property": ["r²SCAN+rVV10 single point with band energies, 2 runs (6 atoms, 216 k-points): 10 s (bands at 1 k-point) and 13 s (bands at 121 k-points) on 4 vCPUs (AMD EPYC).", "r²SCAN+rVV10 single point with band energies, 4 runs (6 atoms, 216 k-points): from 6 s to 12 s (both of those: bands at 320 k-points) on 16 vCPUs (AMD EPYC), summing to 37 s.", "BoltzTraP2, band interpolation and Boltzmann transport (6 atoms, 4 bands, 631 irreducible k-points): 9 s on 4 vCPUs (AMD EPYC).", "Together these used 12 vCPU-minutes."]}}